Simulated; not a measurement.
{"fragment": "CHOH", "formula": "CH2O", "covered_by": "acac*, 4 in the cell, or 2.3 a nm²", "abbreviations": {"acac": "acetylacetonate, C5H7O2"}, "face": "Mo(110)", "about": "Part of a network of reactions for the thermal atomic layer deposition of Mo on itself. The slab was cut from the crystal at rev-vdW-DF2's lattice (a = 3.149 Å), and is 6.7 Å thick, with its lowest 50% of atoms held. In rev-vdW-DF2's tests of this slab with Cl, CO and an adatom, a finer k-mesh than the energies' moved an energy of adsorption by up to 0.03 eV (1.5%), a wider cell (where the site was the same) by 0.02 eV (0.8%), and more held layers by 0.02 eV (0.9%), where the percentages are of those energies' mean size. ", "method": "Plane-wave PAW DFT in our DFT code. rev-vdW-DF2 made the structures and vibrations, from starts that learned potentials proposed, and r²SCAN+rVV10, optB88-vdW and RPBE are single points on those structures. optB88-vdW is close kin to rev-vdW-DF2, so their agreement shows little. RPBE has no dispersion, so it binds large fragments too weakly, to the slab and to each other. A star marks what is adsorbed. Energies are electronic, with no zero-point energy unless they say so. PET-MAD ran with D3 dispersion. The slab is Mo100, with its lowest 50 atoms held, in a cell of 1.75 nm² by 25 Å, with a dipole correction. Its k-mesh is 2×2 shifted for structures and 3×3 for energies, which are extrapolated from a Gaussian smearing of 0.2 eV. Each energy had a search for lower electronic states. rev-vdW-DF2's also tested for a magnet, and the other methods have spin only where it found one. In a bond or a structure the slab's atoms are marked (s) and the layer's (l), and z is from the slab's highest atom under the layer alone. Atoms count as bonded within 1.22 times the sum of their covalent radii plus 0.1 Å, and hollows of different stacking aren't told apart. Wavenumbers are with the slab held still, so by the reduced mass the stretch of a bond to one of its atoms is too low, by up to about half where that atom is much the lighter. The layer is held still too, so the stretch of a heavy atom's bond to one of its light atoms can be several times too low. The layer's copies are spectators, and whatever the equation names is added to them. Every structure has that same count, which stay whole on the slab but are arranged anew, and its energy is taken against the layer alone, as its own search arranged it, which needn't be the lowest way. What is added can squeeze the spectators into the rest of a small cell, which can cost more than on a wide face at this coverage. Only a metal atom that is added, bare or in a complex, may bond to spectators, and not if one of its ligands is their like. Any other bond to one counts as another species, and so as another step. Whether such a layer would form, or last at a process's temperature, isn't tested here.", "the_layer_alone_in_rev-vdW-DF2": {"copies_by_their_bonds": {"C to 1 Mo (×2); C to 2 Mo; O to 2 Mo (×2)": 3, "C to 2 Mo (×3); O to 2 Mo; O to 3 Mo": 1}}, "known_errors": ["Against 9 binding energies of H, O and small molecules on Ru, Rh and Ir, derived from measurements, the mean absolute error was 0.33 eV (29% of the mean size) in rev-vdW-DF2, 0.49 (43%) in r²SCAN+rVV10, 0.33 (29%) in optB88-vdW and 0.29 (25%) in RPBE. In rev-vdW-DF2, all of them were too strong. RPBE's error is mostly that of NH₃ and two alkanes, which it binds too weakly or not at all. In rev-vdW-DF2, 7 differences between them of over 0.2 eV (0.61 on average) were 25% off, and 100% had the right sign. So rev-vdW-DF2 missed our pass mark (0.2 eV and 25%, with differences under 50% off and 85% right in sign). Trends between faces are barely tested. No measured case had a halogen, a precursor or a large ligand, or was on Mo or a compound.", "That check is of clean faces. Among spectators only two values were checked, water's binding among O on Ru and CO's barrier to burning among O on Rh (with 0.44 of a layer, against the measured 0.5), and the mean absolute error was 0.18 eV (20% of the mean size) in rev-vdW-DF2, 0.33 (37%) in r²SCAN+rVV10, 0.18 (21%) in optB88-vdW and 0.27 (30%) in RPBE. These are too few for a pass.", "A lower arrangement may exist. A fragment that is no step's reactant has seldom had such a start.", "Of 161 random states and tops on covered faces, a search twice as long from another seed found one lower by over 0.1 eV for 29 (18%), by 1.12 eV at most, and only a higher one for 25. It found one for 1 of the 2 that had none.", "In 14 random cases with no spin in the narrower cells, VASP's r²SCAN+rVV10 gave the saddles' heights over their two ends within 0.008 eV of this program's on average (1.0% of their mean size), and 0.04 eV at worst."], "search": "The learned potential PET-MAD relaxed 73 starts, and then 32 changes to the lowest. Some were set aside, as it broke up (3 starts); it bonded to a spectator (1 start). Another learned potential relaxed the lowest again. DFT relaxed 4 of the proposed structures.", "reaction": "CH4(g) + H2O(g) → CHOH* + 2 H2(g)", "its_energy_eV": {"covered": {"rev-vdW-DF2": 1.07, "r²SCAN+rVV10": 1.16, "optB88-vdW": 1.05, "RPBE": 2.03, "range": "0.98 eV, 74% of their mean size (0.11 eV without RPBE)", "signs": "agree"}, "clean": {"rev-vdW-DF2": 0.97, "r²SCAN+rVV10": 1.02, "optB88-vdW": 0.99, "RPBE": 1.75}}, "rise_from_the_clean_face_eV": {"rev-vdW-DF2": 0.1, "r²SCAN+rVV10": 0.13, "optB88-vdW": 0.05, "RPBE": 0.28, "range": "0.23 eV, 164% of their mean size (0.08 eV without RPBE)", "signs": "agree"}, "in_rev-vdW-DF2": {"bonded": "C to 3 Mo; H to 1 Mo; O to 1 Mo", "bonded_on_the_clean_face": "C to 3 Mo; H to 1 Mo; O to 1 Mo", "bonds_to_the_slab_Å": {"C1–Mo(s)": [2.17, 2.22, 2.23], "H2–Mo(s)": [2.12], "O3–Mo(s)": [2.35]}, "own_bonds_Å": {"C1–H2": 1.13, "C1–O3": 1.45, "O3–H4": 1.0}, "bader_charge_e": -0.72, "bader_charges_e": {"C1": -0.27, "H2": 0.01, "O3": -1.05, "H4": 0.59}, "work_function_eV": {"the_layer_alone": 3.74, "with_it": 3.68}, "wavenumbers_cm-1": "149 232 265 418 472 590 785 862 1153 1261 2635 3238", "to_the_nearest_spectators_Å": ["H4–O(l) 1.82", "O3–H(l) 2.37", "H2–C(l) 2.40"], "structure_Å": "C1 0.00 0.00 1.35; H2 0.00 1.01 1.86; O3 0.80 -0.88 2.17; H4 0.22 -1.67 2.33; Mo(s) -1.45 -0.93 0.03; Mo(s) 1.38 -0.97 -0.11; Mo(s) 0.46 1.60 -0.13; O(l) -1.27 -2.46 1.64; H(l) 2.92 0.09 2.60; C(l) -1.53 2.16 3.30"}, "notes": ["Some of the clean face's values are from a cell of another width."], "doubts": ["Some of these results are doubtful; see the notes after them."], "notes_on_the_results": {"doubts": ["In rev-vdW-DF2 1 of 5 starts of CHOH* on the clean face didn't stay as they were. The lowest of those became COH* + H*, 0.67 eV below the given state, which may be short-lived."]}, "run_times": ["a search for a fragment's layers with the learned potential PET-MAD (212 atoms): 4,289 s on 16 vCPUs (AMD EPYC).", "anneals by molecular dynamics, and relaxations with a learned potential, and not DFT (156 atoms): 136 s on one shared H100.", "relaxations with a learned potential, and not DFT, 2 runs (156 to 160 atoms): 2 to 3 s each on one shared H100.", "rev-vdW-DF2 relaxation of a slab in our DFT code, 8 runs (156 to 160 atoms): 330 to 859 s each on 16 vCPUs (AMD EPYC, Intel Xeon).", "a run of our DFT code that needed more memory, 3 runs (156 to 160 atoms): 271 to 345 s each on 16 vCPUs (AMD EPYC).", "rev-vdW-DF2 single point on a slab in our DFT code, with a search for lower electronic states, 3 runs (156 to 160 atoms): 380 to 485 s each on 32 vCPUs (AMD EPYC, Intel Xeon).", "a search for a fragment's poses with the learned potential PET-MAD (104 atoms): 204 s on 16 vCPUs (Intel Xeon).", "a search for a fragment's poses among spectators with the learned potential PET-MAD (160 atoms): 1,423 s on 16 vCPUs (Intel Xeon).", "r²SCAN+rVV10 single point on a slab in our DFT code, with a search for lower electronic states, 2 runs (156 to 160 atoms): 420 to 578 s each on 16 vCPUs (AMD EPYC, Intel Xeon).", "optB88-vdW single point on a slab in our DFT code, with a search for lower electronic states, 2 runs (156 to 160 atoms): 179 to 181 s each on 16 vCPUs (AMD EPYC).", "RPBE single point on a slab in our DFT code, with a search for lower electronic states, 2 runs (156 to 160 atoms): 145 to 149 s each on 16 vCPUs (AMD EPYC).", "rev-vdW-DF2 single point on a slab in our DFT code, with a search for lower electronic states (156 atoms): 78 s on 16 vCPUs (AMD EPYC).", "rev-vdW-DF2 force constants of an adsorbate by finite differences in our DFT code (160 atoms): 2,237 s on 16 vCPUs (Intel Xeon)."]}